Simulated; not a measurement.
{"formula": "Rb2Ga2O(OH)6", "space_group": "Aea2", "property": "spin–orbit splittings at the band edges", "method": {"name": "r²SCAN with spin–orbit coupling", "program": "dft", "known_error": "In our tests on 11 semiconductors with no atom heavier than tellurium, r²SCAN's split-off energies were typically 5% under the measured ones (in Carrier and Wei, arXiv:cond-mat/0403409), while its gaps are usually too narrow, and its spin splittings have had only one test against measurement (Sakano et al., arXiv:1205.3005)."}, "notes": ["The bands, and so the gap, were made self-consistent with spin–orbit coupling, with no atom moved.", "Coordinates of k are in the reciprocal axes of the conventional cell.", "The remaining notes are on the crystal's structure and ground state.", "The gap in r²SCAN is typically 20 to 30% too narrow, by our tests."], "values": {"r²SCAN_gap_without_the_coupling_eV": 4.51, "r²SCAN_gap_with_the_coupling_eV": 4.51, "valence_top_at": "near k = (0, 0.67, 0)", "conduction_bottom_at": "Γ", "valence_spin_splitting_meV": 3, "conduction_spin_splitting_meV": 0, "conduction_spin_splitting_coefficient_α_eV_Å": "under 0.05"}, "structure": {"cell": {"a": 10.391, "b": 7.803, "c": 10.378}, "sites": [["Rb", "8b", 0.2012, 0.027, 0], ["Ga", "8b", 0.0031, 0.2092, 0.264], ["O", "4a", 0, 0, 0.1901], ["O", "8b", 0.0597, 0.2196, 0.4327], ["O", "8b", 0.1227, 0.3337, 0.1682], ["O", "8b", 0.1508, 0.1721, 0.7535], ["H", "8b", -0.0007, 0.1778, 0.4965], ["H", "8b", 0.1266, 0.453, 0.1976], ["H", "8b", 0.2245, 0.2402, 0.725]], "relaxed_in": "r²SCAN", "starting_structure": "a guess, made by putting other elements into another crystal's structure, and relaxing or resizing it with learned potentials"}, "ground_state": {"method": "r²SCAN", "program": "dft", "energy_above_hull_meV_per_atom": 0, "magnetic_order": "none"}, "notes_on_the_results": {"notes": ["Without the coupling, neither edge is a threefold level that lies clear of the other bands, so no split-off energy is given.", "Spins at the valence edge: the band's two branches lie 2.6 meV apart. The edge is a valley away from the k-points at which time reversal makes them meet, so it has no linear coefficient.", "Spins at the conduction edge: the band's two branches lie within 1 meV of each other. Near Γ they have no splitting that is linear in k, or one with a coefficient under 0.05 eV Å."]}, "run_times": {"this_property": ["r²SCAN+SOC single point with band energies (34 atoms, 32 k-points, with a search for the band edges over many further k-points): 81 s on 16 vCPUs (AMD EPYC)."]}}